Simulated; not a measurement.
{"material": "amorphous SiO₂/largely crystalline HfO₂ with an oxide layer of 75% Tb and 25% Ti", "family": "dipole layers between amorphous silica and largely crystalline hafnia", "design": {"dopant": "Ti", "codopant": "Tb", "share": 75}, "added_cations_1e14_per_cm2": {"Tb": 5.44, "Ti": 1.81}, "method": "Learned potentials made this structure. NEP89 quenched the two films, and PET-MAD relaxed them, and then, with every mass set to 25 u, melted the middle of the stack at 5000 K, held it at 3200 K for 4.5 ps, cooled it to 1400 K in 9 ps and then to 100 K, and relaxed it. r²SCAN in our DFT code at 500 eV (PAW, Γ point, dipole correction) then relaxed it for up to 12 steps, towards 0.12 eV/Å. Atoms tagged 0 stayed where the potentials put them, and those tagged 2 moved as one body. The undoped stacks' and crystalline oxides' values were calculated beforehand in our DFT code, with the same PAW files. A threshold shift is the vacuum step of a blank, which is the same stack with a layer of HfO₂, less this stack's. The learned potential is poor for open 4f shells, so it melted Y in place of Tb, and only the DFT relaxation tells the two apart. There Tb is trivalent, with its 4f electrons held in the core, so their levels are left out of the gap.", "check_against_measurements": "This method missed its check: for six elements, differences between mean shifts were 0.32 V off, where 0.25 was allowed and predicting no change gives 0.44. That supports a large change's direction, and not its size. The other quantities are unchecked. No measured shift was compared for Tb. Measured with Ti alone, in other stacks: about +0.25 V for 1 nm of its oxide (Maeng et al., Applied Physics Letters 96, 082905, 2010).", "limits": "There is no silicon channel, gate metal or fixed charge, and the layer was put at the interface by hand. The potentials have no explicit long-range electrostatics. PET-MAD's energies favour large dipoles more than r²SCAN's do, so it probably exaggerates differences between layers. The slab's free faces can set its gap. The melt's height is fixed by an assumed volume for each oxide, which the added thickness mostly repeats.", "note": "This is one small glass. Its step scatters from glass to glass by 0.6 to 1.2 V, depending on the layer, so only the mean of many is a prediction. A state's shares are as our DFT code divides it among the atoms, and another division would give other shares.", "caution": "Some of these results are doubtful; see the notes after them.", "zero_of_the_shifts": "The blank only adds HfO₂ to HfO₂, which should shift nothing, yet its vacuum step lies 0.26 ± 0.05 V from that of the stack with no layer, for an unknown cause. So the zero of these shifts is unsure by about that much, and those from the blank were mostly more negative than the measured ones. This layer's mean shift is negative from the blank and positive from the stack with no layer, so the calculation doesn't show which way it moves a threshold.", "threshold_shift_of_all_cells_V": {"mean": -0.257, "standard_error": 0.068, "cells": 128, "mean_from_the_stack_with_no_layer": 0.008}, "r2SCAN": {"vacuum_step_hafnia_less_silica_eV": -0.636, "slab_gap_eV": 2.798, "highest_filled_state_shares": {"O": 0.93, "Si": 0.0, "Hf": 0.05, "Ti": 0.02, "Tb": 0.0}, "lowest_empty_state_shares": {"O": 0.21, "Si": 0.01, "Hf": 0.0, "Ti": 0.75, "Tb": 0.03}, "threshold_shift_V": -1.26, "largest_force_left_eV_per_angstrom": 0.108, "dopants": {"Tb": {"effective_coordination_number": 5.57, "oxygen_bond_angstrom": 2.309, "share_of_its_oxygens_on_Si": 0.61, "share_of_its_oxygens_on_Hf": 0.3}, "Ti": {"effective_coordination_number": 4.58, "oxygen_bond_angstrom": 1.896, "share_of_its_oxygens_on_Si": 0.3, "share_of_its_oxygens_on_Hf": 0.5}}, "Si_O_Si_bridges": 40, "oxygens_on_one_Si": 16, "O_O_bonds": 0}, "structure_from_the_learned_potentials": {"cell_angstrom": [10.5, 10.5, 29.0], "elements": "O O O O Si Si O Si Si Si Si O O Si O O O O Si O O O Si O O O Si Si O Si Si Si Si O O O O Si O O O Si O Si O O O O Si O O O O O O Si Si O Si O O O O O Si O O O O Si O O Hf O O O O O O O O O O O O O O Hf O Hf O Hf O O Hf O O O O O Hf Hf O Hf O O O O O Hf O Hf Hf Hf O Hf O Hf O Hf O O O O O O Hf Hf Hf O Hf O O O Hf Hf Hf O O O O Hf Hf O Ti O O O O O Ti O O Tb Tb O Tb Tb O Tb O Tb O O O", "tags": "111001101011111101001001001001000101011101111011100000110100111010100101112111121122211222112212121121212222222112221212121211122212112121121112111111111111111111111", "positions_angstrom": [[1.768, 3.861, 11.073], [4.54, 5.869, 13.75], [10.196, 4.908, 15.306], [1.158, 9.436, 7.27], [10.282, 9.322, 8.076], [7.643, 7.48, 11.558], [4.692, 3.182, 14.822], [3.871, 9.848, 6.584], [1.194, 5.317, 14.731], [7.702, 5.45, 6.535], [3.827, 0.158, 9.484], [4.721, 6.333, 11.211], [0.871, 6.292, 10.719], [0.342, 7.036, 12.057], [6.046, 0.013, 12.659], [0.836, 6.316, 13.432], [6.388, 6.367, 6.336], [3.257, 1.457, 17.735], [8.786, 3.986, 8.928], [4.925, 8.612, 6.414], [10.288, 4.416, 9.303], [4.45, 1.598, 8.905], [5.206, 7.167, 7.097], [0.356, 0.452, 11.936], [5.641, 7.363, 8.662], [8.546, 9.056, 5.496], [4.884, 7.064, 12.71], [4.771, 2.083, 7.392], [7.656, 3.997, 5.801], [1.203, 4.87, 9.956], [1.164, 9.407, 5.658], [3.706, 4.853, 7.992], [9.131, 0.048, 5.899], [4.942, 4.921, 9.116], [3.899, 6.18, 7.056], [8.017, 3.53, 10.242], [9.299, 10.493, 7.528], [7.252, 2.497, 11.22], [7.046, 1.076, 10.426], [7.419, 8.96, 10.923], [9.624, 7.906, 7.615], [0.985, 9.857, 10.947], [5.019, 8.158, 15.298], [8.331, 1.258, 13.752], [4.966, 9.993, 10.413], [0.422, 7.996, 5.25], [2.485, 10.461, 10.486], [7.145, 6.348, 10.498], [5.639, 6.222, 9.844], [3.931, 3.467, 7.16], [6.352, 2.299, 7.26], [4.395, 0.877, 6.349], [0.125, 0.099, 5.192], [2.744, 9.601, 5.399], [0.714, 6.263, 20.044], [5.696, 1.992, 15.357], [9.46, 7.758, 5.98], [0.98, 8.558, 11.986], [7.792, 2.586, 6.606], [8.871, 6.288, 5.759], [6.586, 7.391, 12.86], [5.937, 3.177, 11.803], [9.178, 7.201, 12.052], [8.246, 1.367, 5.617], [6.434, 10.254, 11.131], [8.867, 2.793, 7.817], [9.869, 1.636, 14.285], [2.251, 5.004, 8.691], [7.91, 5.144, 8.141], [9.954, 3.917, 16.595], [3.472, 9.816, 8.172], [0.101, 9.46, 9.653], [1.713, 2.414, 18.539], [8.668, 2.972, 16.713], [1.536, 9.601, 23.805], [6.483, 4.582, 18.693], [9.496, 4.943, 17.879], [1.389, 4.353, 18.781], [6.28, 7.447, 18.994], [6.779, 6.102, 23.808], [5.83, 9.774, 20.221], [5.945, 2.175, 16.904], [1.851, 7.85, 21.988], [9.594, 9.606, 23.755], [9.59, 6.11, 23.762], [8.055, 0.738, 18.438], [0.415, 2.431, 20.055], [5.631, 0.853, 23.376], [4.381, 4.36, 21.795], [8.223, 6.106, 22.286], [4.896, 9.773, 18.153], [4.476, 8.1, 19.647], [4.381, 0.853, 21.79], [7.106, 4.355, 21.992], [7.624, 6.186, 18.152], [7.105, 0.854, 21.992], [3.509, 6.131, 20.074], [4.337, 6.113, 23.753], [8.608, 6.061, 20.086], [3.216, 2.602, 20.095], [5.635, 4.354, 23.38], [4.407, 0.735, 19.612], [7.105, 7.855, 21.994], [4.644, 4.145, 19.574], [1.854, 0.853, 21.988], [9.633, 0.854, 21.802], [9.593, 2.604, 23.757], [6.78, 9.605, 23.808], [1.851, 4.357, 21.982], [2.969, 9.602, 22.272], [4.338, 9.605, 23.745], [9.705, 0.77, 19.662], [1.047, 9.528, 17.35], [0.388, 0.852, 23.383], [9.632, 4.357, 21.803], [5.63, 7.854, 23.38], [3.156, 9.621, 20.137], [0.389, 4.353, 23.384], [8.645, 8.002, 18.076], [0.386, 7.851, 23.386], [0.436, 9.591, 19.482], [1.535, 6.099, 23.806], [8.527, 9.497, 20.206], [1.536, 2.606, 23.799], [0.916, 3.111, 16.659], [0.422, 0.908, 17.925], [7.342, 2.653, 18.265], [2.971, 6.104, 22.275], [8.221, 9.604, 22.284], [4.338, 2.605, 23.744], [10.142, 4.477, 19.844], [6.779, 2.604, 23.804], [8.572, 10.128, 13.78], [10.456, 9.417, 15.647], [8.223, 2.604, 22.282], [9.979, 7.844, 19.682], [2.97, 2.606, 22.27], [5.681, 2.33, 19.555], [8.5, 2.813, 20.002], [9.633, 7.851, 21.802], [6.88, 6.392, 16.285], [2.186, 6.145, 18.394], [7.096, 9.421, 18.619], [4.38, 7.853, 21.792], [4.598, 9.578, 16.345], [3.75, 7.382, 17.818], [3.171, 1.986, 12.643], [1.73, 0.623, 14.286], [6.735, 9.601, 16.558], [0.858, 7.627, 17.935], [0.064, 10.368, 14.135], [1.898, 3.949, 14.102], [7.072, 1.794, 14.573], [4.154, 3.898, 12.642], [7.274, 8.248, 15.112], [3.966, 8.341, 12.727], [1.055, 2.443, 12.59], [4.51, 6.056, 16.076], [4.656, 0.662, 15.143], [2.721, 2.171, 15.551], [8.364, 2.116, 12.366], [3.922, 10.449, 12.996], [3.797, 4.638, 17.854], [2.171, 5.893, 15.896], [2.768, 9.623, 16.416]]}, "structure_after_r2SCAN": {"cell_angstrom": [10.5, 10.5, 29.0], "elements": "O O O O Si Si O Si Si Si Si O O Si O O O O Si O O O Si O O O Si Si O Si Si Si Si O O O O Si O O O Si O Si O O O O Si O O O O O O Si Si O Si O O O O O Si O O O O Si O O Hf O O O O O O O O O O O O O O Hf O Hf O Hf O O Hf O O O O O Hf Hf O Hf O O O O O Hf O Hf Hf Hf O Hf O Hf O Hf O O O O O O Hf Hf Hf O Hf O O O Hf Hf Hf O O O O Hf Hf O Ti O O O O O Ti O O Tb Tb O Tb Tb O Tb O Tb O O O", "tags": "111001101011111101001001001001000101011101111011100000110100111010100101112111121122211222112212121121212222222112221212121211122212112121121112111111111111111111111", "positions_angstrom": [[1.82, 4.089, 11.102], [4.504, 6.061, 13.641], [10.263, 5.365, 15.067], [1.158, 9.436, 7.27], [10.282, 9.322, 8.076], [7.652, 7.496, 11.443], [4.709, 3.413, 14.706], [3.871, 9.848, 6.584], [1.32, 5.608, 14.57], [7.702, 5.45, 6.535], [3.836, 0.171, 9.485], [4.718, 6.282, 11.11], [0.85, 6.486, 10.545], [0.36, 7.205, 11.919], [6.087, -0.234, 12.759], [1.004, 6.512, 13.21], [6.388, 6.367, 6.336], [3.344, 2.128, 17.623], [8.786, 3.986, 8.928], [4.925, 8.612, 6.414], [10.276, 4.424, 9.364], [4.45, 1.598, 8.905], [5.206, 7.167, 7.097], [0.298, 0.67, 11.758], [5.641, 7.363, 8.662], [8.546, 9.056, 5.496], [4.838, 7.163, 12.518], [4.771, 2.083, 7.392], [7.656, 3.997, 5.801], [1.195, 4.993, 9.94], [1.164, 9.407, 5.658], [3.706, 4.853, 7.992], [9.131, 0.048, 5.899], [4.986, 4.885, 9.054], [3.899, 6.18, 7.056], [7.921, 3.559, 10.167], [9.299, 10.493, 7.528], [7.254, 2.604, 11.266], [7.094, 1.105, 10.64], [7.436, 8.981, 10.815], [9.624, 7.906, 7.615], [0.962, 10.019, 10.879], [4.817, 8.665, 14.895], [8.444, 1.589, 13.74], [4.992, 10.082, 10.435], [0.422, 7.996, 5.25], [2.47, 10.544, 10.428], [7.178, 6.324, 10.426], [5.673, 6.179, 9.786], [3.931, 3.467, 7.16], [6.352, 2.299, 7.26], [4.395, 0.877, 6.349], [0.125, 0.099, 5.192], [2.744, 9.601, 5.399], [0.787, 6.895, 19.866], [5.712, 2.249, 15.277], [9.46, 7.758, 5.98], [0.909, 8.765, 11.963], [7.792, 2.586, 6.606], [8.871, 6.288, 5.759], [6.533, 7.448, 12.682], [5.927, 3.254, 11.815], [9.19, 7.28, 11.95], [8.246, 1.367, 5.617], [6.449, 10.238, 11.188], [8.867, 2.793, 7.817], [9.991, 1.852, 14.238], [2.251, 5.004, 8.691], [7.91, 5.144, 8.141], [9.975, 4.453, 16.384], [3.472, 9.816, 8.172], [0.085, 9.494, 9.634], [1.766, 3.095, 18.347], [8.661, 3.541, 16.424], [1.612, 10.304, 23.586], [6.571, 5.233, 18.408], [9.5, 5.51, 17.638], [1.434, 5.04, 18.519], [6.344, 8.094, 18.77], [6.855, 6.806, 23.588], [5.927, 10.422, 20.039], [6.018, 2.567, 16.797], [1.927, 8.554, 21.769], [9.67, 10.309, 23.536], [9.666, 6.813, 23.543], [8.146, 1.366, 18.183], [0.474, 3.117, 19.844], [5.707, 1.556, 23.157], [4.457, 5.063, 21.576], [8.299, 6.809, 22.066], [4.989, 10.498, 17.998], [4.589, 8.84, 19.479], [4.457, 1.556, 21.57], [7.182, 5.058, 21.773], [7.682, 6.87, 17.854], [7.181, 1.557, 21.772], [3.602, 6.882, 19.833], [4.413, 6.816, 23.534], [8.673, 6.731, 19.844], [3.298, 3.337, 19.89], [5.711, 5.058, 23.16], [4.483, 1.457, 19.397], [7.181, 8.558, 21.775], [4.776, 4.827, 19.405], [1.93, 1.556, 21.768], [9.709, 1.558, 21.582], [9.669, 3.307, 23.537], [6.856, 10.308, 23.588], [1.927, 5.06, 21.763], [3.045, 10.305, 22.052], [4.414, 10.309, 23.525], [9.761, 1.433, 19.453], [0.982, 10.132, 17.193], [0.464, 1.556, 23.163], [9.708, 5.06, 21.583], [5.706, 8.557, 23.161], [3.241, 10.33, 19.929], [0.465, 5.056, 23.164], [8.747, 8.656, 17.879], [0.462, 8.555, 23.167], [0.489, 10.233, 19.303], [1.611, 6.802, 23.587], [8.594, 10.178, 19.994], [1.612, 3.31, 23.58], [0.923, 3.662, 16.509], [0.491, 1.537, 17.733], [7.407, 3.292, 18.032], [3.047, 6.807, 22.055], [8.297, 10.308, 22.064], [4.414, 3.308, 23.524], [10.188, 5.146, 19.613], [6.855, 3.307, 23.584], [8.61, 10.449, 13.633], [10.465, 9.694, 15.495], [8.299, 3.307, 22.063], [10.043, 8.475, 19.503], [3.046, 3.309, 22.05], [5.779, 3.029, 19.39], [8.558, 3.448, 19.772], [9.709, 8.554, 21.582], [6.872, 7.023, 16.027], [2.289, 6.778, 18.214], [7.167, 10.07, 18.396], [4.456, 8.556, 21.572], [4.493, 9.765, 16.368], [3.891, 8.171, 17.457], [3.216, 2.059, 12.6], [1.727, 0.743, 14.087], [6.609, 9.925, 16.375], [0.988, 8.25, 17.787], [0.082, 10.507, 13.94], [1.979, 4.177, 14.028], [7.097, 1.968, 14.502], [4.106, 4.045, 12.56], [7.066, 8.894, 14.627], [3.893, 8.406, 12.374], [1.104, 2.589, 12.535], [4.596, 6.498, 15.844], [4.678, 0.943, 15.099], [2.763, 2.323, 15.435], [8.451, 2.453, 12.372], [3.892, 10.435, 13.12], [3.902, 5.351, 17.714], [2.252, 6.327, 15.687], [2.712, 10.377, 16.344]]}, "notes_on_the_results": {"known_limit": "Where our DFT code holds a lanthanide's 4f shell in the core, it uses pslibrary's PAW files with an added f projector. That projector was set by agreement with VASP, so a repeat in VASP isn't wholly independent. "}, "run_times": ["melt and quench of 2 cells with the learned potential PET-MAD, 64 runs (165 atoms): 2,053 to 5,616 s each on 4 vCPUs (AMD EPYC, Intel Xeon).", "r²SCAN relaxation in our DFT code, 128 runs (165 atoms): 130 to 933 s each on 16 vCPUs (AMD EPYC, Intel Xeon).", "HSE06 single point in our DFT code, 4 runs (165 atoms): 661 to 766 s each on 16 vCPUs (AMD EPYC)."]}